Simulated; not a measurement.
{"material": "InAs/Zn₀.₄₃₇₅Cd₀.₅₆₂₅S₀.₃₁₂₅Te₀.₆₈₇₅ on GaSb(110)", "family": "junctions between semiconductors of different families", "design": {"substrate": "GaSb", "face": "110", "first": "InAs", "second": "Zn0.4375Cd0.5625S0.3125Te0.6875"}, "junction": "InAs/Zn₀.₄₃₇₅Cd₀.₅₆₂₅S₀.₃₁₂₅Te₀.₆₈₇₅ on GaSb(110)", "substrate": "GaSb", "face": "110", "method": "VASP. Each layer is strained to the substrate's lattice and relaxed in r²SCAN+rVV10. Its band edges are HSE06's, plus the shift that spin–orbit coupling gives the valence edge in r²SCAN. A superlattice of the two, relaxed in r²SCAN, lines them up. An alloy's conduction edge is the centre of its lowest unfolded valley. Its valence edge comes from the centre of its cell's three top levels, split again by the standard three-band formula, with its parents' calculated splitting under this strain and the cell's own strength of spin–orbit coupling.", "check_against_measurements": {"summary": "Against 14 measured junctions between families, the barrier for holes missed by 0.38 eV on average and by up to 0.75. Ten have germanium or its tin alloy as one side, six of them from one laboratory, and all ten steps came out too large in size. Only two join a III–V to a II–VI, and both came out about 0.2 eV too small. The other two, with silicon and copper chloride, came out 0.6 eV too small, and silicon-rich layers were left out of these rules after that was seen. Ten were measured on (001), where the offset depends on the interface's make-up, and all were calculated on (110). Barriers for electrons missed by 0.34 on average, their changes were no better than predicting none, and the gaps weren't scored.", "properties": {"barrier for holes": {"bar": "missed, with values 0.38 eV off on average against a bar of 0.34, though its error in a change is 0.17 where predicting no change has 0.49", "least_change_taken_as_resolved": "0.65 eV"}}, "failed": {"barrier for electrons": "an error in a change of 0.34 eV, against a bar of 0.17 and 0.33 for predicting no change"}}, "limits": "The atoms are at rest and the interfaces abrupt. Each layer is taken as coherent and uniform, whether or not it could be grown so. This method's gaps are mostly too small, by up to about 0.3 eV in cubic III–V compounds, 0.5 in cubic II–VI ones and 0.9 in ZnO, so it can close a narrow gap that is really open. Real interfaces between families mix and dope each other, which is left out. Against the centre of the top levels in cells of 256 atoms, in r²SCAN without spin–orbit coupling, an alloy's valence edge was mostly within 0.04 eV, but up to 0.12 too low in alloys of very unlike anions, whose highest, partly localised level lay up to 0.18 above it. The small cell also mixes the valleys, so the conduction edge can lie 0.3 eV above the cell's lowest level, and is then uncertain by about 0.1.", "definition": "A barrier is the step in energy that a carrier meets in passing from the first layer into the second, as the mean of the superlattice's two interfaces. For electrons it is the second layer's conduction edge less the first's, and for holes the first layer's valence edge less the second's.", "barriers_eV": {"HSE06": {"electrons": 0.799, "holes": 0.427}, "HSE06 with spin–orbit coupling": {"electrons": 0.799, "holes": 0.304}}, "alignment_as_calculated": "of type I, with both carriers in the first layer, though its smaller barrier is near enough to zero for the method's error to change the type", "first_layer": {"material": "InAs", "cell": "four atoms", "unstrained_a_by_Vegards_law_A": 6.086, "mean_strain_in_plane_percent": 0.38, "strain_along_growth_axis_percent": -0.23, "mean_tensile_stress_in_plane_GPa": 0.4, "mean_bond_lengths_A": {"In–As": 2.64}, "band_gap_eV": {"HSE06": 0.354, "HSE06 with spin–orbit coupling": 0.253}, "HSE06_valleys_above_conduction_edge_eV": {"Γ": [-0.0], "L": [1.18, 1.18, 1.23, 1.23], "X": [1.77, 1.77, 1.79], "Δ": [1.84, 1.84, 1.85]}, "r2SCAN_splitting_of_top_two_valence_bands_eV": 0.031, "structure_before_relaxing": {"cell_A": [[4.32, 0.0, 0.0], [0.0, 6.109, 0.0], [0.0, 0.0, 4.294]], "symbols": ["In", "As", "In", "As"], "positions_A": [[0.0, 0.0, 1.073], [0.0, 1.527, 3.22], [2.16, 3.054, 3.22], [2.16, 4.582, 1.073]]}, "structure_after_relaxing": {"cell_A": [[4.32, 0.0, 0.0], [0.0, 6.109, 0.0], [0.0, 0.0, 4.293]], "symbols": ["In", "As", "In", "As"], "positions_A": [[-0.0, -0.002, 1.073], [0.0, 1.529, 3.22], [2.16, 3.052, 3.22], [2.16, 4.584, 1.073]]}}, "second_layer": {"material": "Zn0.4375Cd0.5625S0.3125Te0.6875", "cell": "one special quasirandom structure of 32 atoms", "unstrained_a_by_Vegards_law_A": 6.12, "mean_strain_in_plane_percent": -0.18, "strain_along_growth_axis_percent": 0.07, "mean_tensile_stress_in_plane_GPa": -0.1, "mean_bond_lengths_A": {"Cd–S": 2.58, "Cd–Te": 2.795, "Zn–S": 2.406, "Zn–Te": 2.635}, "band_gap_eV": {"HSE06": 1.58, "HSE06 with spin–orbit coupling": 1.356}, "HSE06_valleys_above_conduction_edge_eV": {"Γ": [0.0], "L": [1.25, 1.24, 1.17, 1.21], "X": [1.69, 1.69, 1.62], "Δ": [1.76, 1.76, 1.66]}, "splitting_of_top_two_valence_bands_from_its_parents_under_this_strain_eV": 0.012, "small_cells_own_highest_level_above_the_valence_edge_eV": 0.066, "structure_before_relaxing": {"cell_A": [[8.639, 0.0, 0.0], [0.0, 12.218, 0.0], [0.0, 0.0, 8.664]], "symbols": ["Zn", "Te", "Cd", "Te", "Cd", "Te", "Zn", "Te", "Zn", "Te", "Zn", "S", "Zn", "Te", "Zn", "S", "Cd", "Te", "Cd", "Te", "Cd", "S", "Cd", "Te", "Cd", "S", "Cd", "S", "Cd", "Te", "Zn", "Te"], "positions_A": [[0.0, 0.0, 1.083], [0.0, 1.527, 3.249], [2.16, 3.054, 3.249], [2.16, 4.582, 1.083], [0.0, 0.0, 5.415], [0.0, 1.527, 7.581], [2.16, 3.054, 7.581], [2.16, 4.582, 5.415], [0.0, 6.109, 1.083], [0.0, 7.636, 3.249], [2.16, 9.164, 3.249], [2.16, 10.691, 1.083], [0.0, 6.109, 5.415], [0.0, 7.636, 7.581], [2.16, 9.164, 7.581], [2.16, 10.691, 5.415], [4.32, 0.0, 1.083], [4.32, 1.527, 3.249], [6.48, 3.054, 3.249], [6.48, 4.582, 1.083], [4.32, 0.0, 5.415], [4.32, 1.527, 7.581], [6.48, 3.054, 7.581], [6.48, 4.582, 5.415], [4.32, 6.109, 1.083], [4.32, 7.636, 3.249], [6.48, 9.164, 3.249], [6.48, 10.691, 1.083], [4.32, 6.109, 5.415], [4.32, 7.636, 7.581], [6.48, 9.164, 7.581], [6.48, 10.691, 5.415]]}, "structure_after_relaxing": {"cell_A": [[8.639, 0.0, 0.0], [0.0, 12.218, 0.0], [0.0, 0.0, 8.661]], "symbols": ["Zn", "Te", "Cd", "Te", "Cd", "Te", "Zn", "Te", "Zn", "Te", "Zn", "S", "Zn", "Te", "Zn", "S", "Cd", "Te", "Cd", "Te", "Cd", "S", "Cd", "Te", "Cd", "S", "Cd", "S", "Cd", "Te", "Zn", "Te"], "positions_A": [[0.068, -0.377, 1.009], [0.029, 1.215, 3.096], [2.107, 3.042, 3.236], [2.136, 4.6, 0.964], [0.211, -0.231, 5.438], [0.122, 1.399, 7.692], [2.296, 2.916, 7.611], [2.126, 4.596, 5.54], [0.07, 6.18, 1.035], [0.124, 7.658, 3.231], [2.228, 9.292, 3.209], [2.07, 10.551, 1.061], [0.03, 6.198, 5.461], [0.027, 7.759, 7.599], [2.11, 9.376, 7.594], [2.203, 10.43, 5.41], [4.26, -0.227, 0.9], [4.305, 1.35, 3.212], [6.546, 2.997, 3.244], [6.527, 4.729, 1.07], [4.1, -0.08, 5.596], [4.166, 1.495, 7.617], [6.335, 2.898, 7.589], [6.503, 4.72, 5.429], [4.26, 6.356, 1.257], [4.171, 7.961, 3.225], [6.407, 9.235, 3.068], [6.581, 10.71, 0.953], [4.265, 6.432, 5.289], [4.304, 7.958, 7.648], [6.543, 9.294, 7.766], [6.442, 10.617, 5.52]]}}, "superlattice_before_relaxing": {"cell_A": [[8.639, 0.0, 0.0], [0.0, 12.218, 0.0], [0.0, 0.0, 34.495]], "symbols": ["In", "As", "In", "As", "In", "As", "In", "As", "In", "As", "In", "As", "In", "As", "In", "As", "In", "As", "In", "As", "In", "As", "In", "As", "In", "As", "In", "As", "In", "As", "In", "As", "In", "As", "In", "As", "In", "As", "In", "As", "In", "As", "In", "As", "In", "As", "In", "As", "In", "As", "In", "As", "In", "As", "In", "As", "In", "As", "In", "As", "In", "As", "In", "As", "Zn", "Te", "Cd", "Te", "Cd", "Te", "Zn", "Te", "Zn", "Te", "Zn", "S", "Zn", "Te", "Zn", "S", "Cd", "Te", "Cd", "Te", "Cd", "S", "Cd", "Te", "Cd", "S", "Cd", "S", "Cd", "Te", "Zn", "Te", "Zn", "Te", "Cd", "Te", "Cd", "Te", "Zn", "Te", "Zn", "Te", "Zn", "S", "Zn", "Te", "Zn", "S", "Cd", "Te", "Cd", "Te", "Cd", "S", "Cd", "Te", "Cd", "S", "Cd", "S", "Cd", "Te", "Zn", "Te"], "positions_A": [[0.0, 12.216, 1.073], [0.0, 1.529, 3.22], [2.16, 3.052, 3.22], [2.16, 4.584, 1.073], [0.0, 12.216, 5.367], [0.0, 1.529, 7.513], [2.16, 3.052, 7.513], [2.16, 4.584, 5.367], [0.0, 12.216, 9.66], [0.0, 1.529, 11.807], [2.16, 3.052, 11.807], [2.16, 4.584, 9.66], [0.0, 12.216, 13.953], [0.0, 1.529, 16.1], [2.16, 3.052, 16.1], [2.16, 4.584, 13.953], [0.0, 6.107, 1.073], [0.0, 7.638, 3.22], [2.16, 9.161, 3.22], [2.16, 10.693, 1.073], [0.0, 6.107, 5.367], [0.0, 7.638, 7.513], [2.16, 9.161, 7.513], [2.16, 10.693, 5.367], [0.0, 6.107, 9.66], [0.0, 7.638, 11.807], [2.16, 9.161, 11.807], [2.16, 10.693, 9.66], [0.0, 6.107, 13.953], [0.0, 7.638, 16.1], [2.16, 9.161, 16.1], [2.16, 10.693, 13.953], [4.32, 12.216, 1.073], [4.32, 1.529, 3.22], [6.48, 3.052, 3.22], [6.48, 4.584, 1.073], [4.32, 12.216, 5.367], [4.32, 1.529, 7.513], [6.48, 3.052, 7.513], [6.48, 4.584, 5.367], [4.32, 12.216, 9.66], [4.32, 1.529, 11.807], [6.48, 3.052, 11.807], [6.48, 4.584, 9.66], [4.32, 12.216, 13.953], [4.32, 1.529, 16.1], [6.48, 3.052, 16.1], [6.48, 4.584, 13.953], [4.32, 6.107, 1.073], [4.32, 7.638, 3.22], [6.48, 9.161, 3.22], [6.48, 10.693, 1.073], [4.32, 6.107, 5.367], [4.32, 7.638, 7.513], [6.48, 9.161, 7.513], [6.48, 10.693, 5.367], [4.32, 6.107, 9.66], [4.32, 7.638, 11.807], [6.48, 9.161, 11.807], [6.48, 10.693, 9.66], [4.32, 6.107, 13.953], [4.32, 7.638, 16.1], [6.48, 9.161, 16.1], [6.48, 10.693, 13.953], [0.068, 11.841, 18.182], [0.029, 1.215, 20.269], [2.107, 3.042, 20.41], [2.136, 4.6, 18.137], [0.211, 11.987, 22.612], [0.122, 1.399, 24.866], [2.296, 2.916, 24.784], [2.126, 4.596, 22.713], [0.07, 6.18, 18.209], [0.124, 7.658, 20.404], [2.228, 9.292, 20.382], [2.07, 10.551, 18.235], [0.03, 6.198, 22.635], [0.027, 7.759, 24.772], [2.11, 9.376, 24.768], [2.203, 10.43, 22.584], [4.26, 11.991, 18.073], [4.305, 1.35, 20.386], [6.546, 2.997, 20.418], [6.527, 4.729, 18.244], [4.1, 12.138, 22.769], [4.166, 1.495, 24.79], [6.335, 2.898, 24.762], [6.503, 4.72, 22.602], [4.26, 6.356, 18.43], [4.171, 7.961, 20.399], [6.407, 9.235, 20.242], [6.581, 10.71, 18.127], [4.265, 6.432, 22.463], [4.304, 7.958, 24.821], [6.543, 9.294, 24.939], [6.442, 10.617, 22.694], [0.068, 11.841, 26.843], [0.029, 1.215, 28.93], [2.107, 3.042, 29.07], [2.136, 4.6, 26.798], [0.211, 11.987, 31.273], [0.122, 1.399, 33.526], [2.296, 2.916, 33.445], [2.126, 4.596, 31.374], [0.07, 6.18, 26.869], [0.124, 7.658, 29.065], [2.228, 9.292, 29.043], [2.07, 10.551, 26.895], [0.03, 6.198, 31.295], [0.027, 7.759, 33.433], [2.11, 9.376, 33.428], [2.203, 10.43, 31.245], [4.26, 11.991, 26.734], [4.305, 1.35, 29.047], [6.546, 2.997, 29.078], [6.527, 4.729, 26.905], [4.1, 12.138, 31.43], [4.166, 1.495, 33.451], [6.335, 2.898, 33.423], [6.503, 4.72, 31.263], [4.26, 6.356, 27.091], [4.171, 7.961, 29.059], [6.407, 9.235, 28.903], [6.581, 10.71, 26.787], [4.265, 6.432, 31.123], [4.304, 7.958, 33.482], [6.543, 9.294, 33.6], [6.442, 10.617, 31.355]]}, "superlattice_after_relaxing": {"cell_A": [[8.639, 0.0, 0.0], [0.0, 12.218, 0.0], [0.0, 0.0, 34.495]], "symbols": ["In", "As", "In", "As", "In", "As", "In", "As", "In", "As", "In", "As", "In", "As", "In", "As", "In", "As", "In", "As", "In", "As", "In", "As", "In", "As", "In", "As", "In", "As", "In", "As", "In", "As", "In", "As", "In", "As", "In", "As", "In", "As", "In", "As", "In", "As", "In", "As", "In", "As", "In", "As", "In", "As", "In", "As", "In", "As", "In", "As", "In", "As", "In", "As", "Zn", "Te", "Cd", "Te", "Cd", "Te", "Zn", "Te", "Zn", "Te", "Zn", "S", "Zn", "Te", "Zn", "S", "Cd", "Te", "Cd", "Te", "Cd", "S", "Cd", "Te", "Cd", "S", "Cd", "S", "Cd", "Te", "Zn", "Te", "Zn", "Te", "Cd", "Te", "Cd", "Te", "Zn", "Te", "Zn", "Te", "Zn", "S", "Zn", "Te", "Zn", "S", "Cd", "Te", "Cd", "Te", "Cd", "S", "Cd", "Te", "Cd", "S", "Cd", "S", "Cd", "Te", "Zn", "Te"], "positions_A": [[0.013, 12.154, 1.209], [0.002, 1.558, 3.271], [2.168, 3.068, 3.24], [2.194, 4.507, 1.049], [0.006, 12.23, 5.398], [0.007, 1.545, 7.537], [2.166, 3.068, 7.508], [2.161, 4.617, 5.374], [0.011, 12.231, 9.684], [0.011, 1.596, 11.793], [2.176, 3.107, 11.783], [2.171, 4.622, 9.637], [0.012, 12.279, 13.921], [0.02, 1.341, 16.207], [2.143, 2.888, 15.971], [2.166, 4.596, 13.964], [0.035, 6.007, 1.16], [0.005, 7.671, 3.203], [2.165, 9.202, 3.122], [2.155, 10.671, 0.906], [0.005, 6.15, 5.37], [0.008, 7.674, 7.521], [2.164, 9.198, 7.499], [2.16, 10.702, 5.32], [0.011, 6.136, 9.666], [0.011, 7.641, 11.834], [2.173, 9.165, 11.841], [2.17, 10.703, 9.679], [0.012, 6.139, 14.014], [0.003, 7.671, 16.168], [2.133, 9.197, 16.104], [2.157, 10.747, 13.965], [4.28, 12.212, 1.1], [4.326, 1.551, 3.219], [6.482, 3.083, 3.247], [6.467, 4.582, 1.102], [4.326, 12.214, 5.353], [4.326, 1.542, 7.494], [6.486, 3.069, 7.523], [6.486, 4.617, 5.391], [4.325, 12.236, 9.648], [4.327, 1.575, 11.775], [6.482, 3.105, 11.799], [6.485, 4.624, 9.653], [4.329, 12.25, 13.908], [4.333, 1.452, 16.105], [6.527, 2.903, 16.019], [6.499, 4.588, 13.985], [4.302, 6.044, 1.246], [4.319, 7.688, 3.278], [6.478, 9.21, 3.172], [6.463, 10.719, 1.01], [4.322, 6.137, 5.413], [4.324, 7.681, 7.543], [6.488, 9.191, 7.513], [6.492, 10.703, 5.356], [4.326, 6.142, 9.68], [4.329, 7.63, 11.854], [6.485, 9.159, 11.807], [6.486, 10.711, 9.669], [4.333, 6.132, 14.045], [4.339, 7.796, 16.099], [6.531, 9.216, 16.019], [6.504, 10.757, 13.901], [0.046, 11.909, 18.064], [0.029, 1.211, 20.215], [2.1, 3.046, 20.397], [2.102, 4.686, 18.166], [0.199, 11.997, 22.572], [0.11, 1.378, 24.852], [2.281, 2.895, 24.808], [2.119, 4.568, 22.725], [0.021, 6.276, 18.143], [0.119, 7.636, 20.419], [2.223, 9.27, 20.44], [2.054, 10.559, 18.341], [0.026, 6.164, 22.631], [0.017, 7.727, 24.768], [2.104, 9.337, 24.76], [2.187, 10.426, 22.604], [4.279, 11.974, 18.097], [4.286, 1.339, 20.417], [6.535, 2.967, 20.399], [6.537, 4.714, 18.22], [4.089, 12.131, 22.797], [4.156, 1.482, 24.819], [6.327, 2.882, 24.749], [6.497, 4.692, 22.58], [4.291, 6.433, 18.295], [4.166, 7.927, 20.367], [6.408, 9.202, 20.265], [6.598, 10.665, 18.136], [4.255, 6.401, 22.43], [4.3, 7.926, 24.792], [6.536, 9.27, 24.922], [6.433, 10.615, 22.692], [0.052, 11.818, 26.824], [0.022, 1.146, 28.95], [2.084, 2.996, 29.113], [2.114, 4.564, 26.834], [0.192, 11.93, 31.323], [0.111, 1.581, 33.41], [2.325, 3.055, 33.605], [2.136, 4.584, 31.396], [0.052, 6.155, 26.869], [0.12, 7.646, 29.05], [2.226, 9.275, 29.001], [2.06, 10.532, 26.871], [0.032, 6.152, 31.251], [0.027, 7.724, 33.379], [2.154, 9.337, 33.329], [2.217, 10.406, 31.191], [4.246, 11.979, 26.761], [4.297, 1.317, 29.089], [6.554, 2.944, 29.077], [6.52, 4.69, 26.907], [4.098, 12.134, 31.498], [4.162, 1.546, 33.502], [6.293, 3.036, 33.505], [6.497, 4.704, 31.231], [4.252, 6.318, 27.06], [4.172, 7.95, 29.011], [6.41, 9.23, 28.893], [6.567, 10.689, 26.771], [4.261, 6.397, 31.035], [4.296, 7.781, 33.487], [6.496, 9.213, 33.608], [6.412, 10.562, 31.378]]}, "run_times": ["r²SCAN+rVV10 relaxation of a strained layer in VASP, 2 runs (4 to 32 atoms): 77 to 2,373 s each on 16 vCPUs (AMD EPYC).", "r²SCAN and HSE06 levels of a strained layer in VASP, 2 runs (4 to 32 atoms): 84 to 1,725 s each on 16 vCPUs (AMD EPYC).", "r²SCAN levels of a strained layer, without and with spin–orbit coupling, in VASP, 2 runs (4 to 32 atoms): 62 to 1,050 s each on 16 vCPUs (AMD EPYC).", "r²SCAN relaxation of the superlattice in VASP (128 atoms): 4,523 s on 60 vCPUs (Intel Xeon)."]}